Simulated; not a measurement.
{"material": "amorphous Nb₃₂Ba₉Te₅₉ oxide", "nominal_atomic_percent": {"Ba": 2.93, "Nb": 10.42, "O": 67.43, "Te": 19.22}, "how_its_cells_were_made": "The learned potential PET-MAD-S 1.6 cooled 6 melts of about 99 atoms (starting temperature 3500 to 4100 K) at 76 to 90 K/ps, with its pressure corrected to DFT's, to 45% of their starting temperature, and then to 300 K in a few ps. VASP, in r²SCAN+rVV10 without spin, then relaxed each glass's atoms and volume at 0 K. Springs kept the hot anions from pairing. So fast a quench leaves more disorder than a real glass has, and the composition may really crystallise or unmix.", "cells": 6, "density": {"method": "The volume that VASP's r²SCAN+rVV10 gave after the learned potential's quench.", "known_error": "It was 4% from the measured density (root mean square) in 45 oxide glasses and dense films.", "g_per_cm3": 5.1}, "thermal_conductivity": {"method": "Calculated by the harmonic theory of Allen and Feldman, in r²SCAN+rVV10 without spin, by our plane-wave PAW DFT code. That relaxed each cell's atoms again at its volume, to 0.003 eV/Å, and found its force constants by perturbation theory, at 500 eV and Γ. They were interpolated to 4×4×4 wavevectors, with the long-ranged forces of the Born charges. A mode's diffusivity sums its couplings to the others by the heat flux, and we gave that sum's delta function a Gaussian's standard deviation of 0.95 to 0.98 meV, which is four spacings of the lower half of the modes. The modes have Bose–Einstein statistics, and the structure is frozen at every temperature. Anharmonicity, the long free paths of sound waves, any electrons' heat and a film's interfaces are left out.", "known_error": "It usually reads low, and it failed its check on films. For about 55 bulk oxide glasses at room temperature, it gave a median 0.8 of the measured value, and 0.65 to 1.1 for eight in ten. About a quarter of those were measured as diffusivities, which we multiplied by our own heat capacities. For 19 oxide and nitride films the median was 0.8 too, but that range was 0.5 to 1.6, and it predicted the changes between one laboratory's films no better than assuming none. In–Zn and In–Ga–Zn oxides read 0.45 to 0.75, and no oxide of Hf or Zr could be checked. Other temperatures are nearly unchecked, and the cold values can be much lower still, as Si₃N₄'s was at 100 K.", "numerical_tests": "In tests on three to fourteen oxide cells each, other k-points, a higher cutoff or HSE06 moved the value at 300 K by under 2%. Twice the atoms moved Al₂O₃'s by 2%, and SiO₂'s by −1 ± 8%. VASP's force constants, with our own sum, agreed within 3% in two cells.", "at_300_k_w_per_m_k": 0.537, "its_standard_error_over_the_cells": 0.02, "by_cell_at_300_k_w_per_m_k": {"1": 0.478, "2": 0.601, "3": 0.551, "4": 0.535, "5": 0.585, "6": 0.473}, "thermal_diffusivity_at_300_k_mm2_per_s": 0.267, "by_temperature_w_per_m_k": {"100 K": 0.297, "150 K": 0.39, "200 K": 0.455, "250 K": 0.503, "300 K": 0.537, "400 K": 0.581, "500 K": 0.607, "600 K": 0.622}}, "minimum_thermal_conductivity": {"method": "Cahill and Pohl's formula, for comparison, with the speeds of sound from Voigt's averages of VASP's r²SCAN+rVV10 elastic constants. For those a learned potential proposed how the ions follow a strain.", "known_error": "For about 75 oxides and nitrides, the value at 300 K was a median 1.0 times the measured one, and 0.7 to 1.6 for eight in ten. Such cells' Young's moduli average about a fifth under the measured ones, so the speeds are probably a tenth low.", "longitudinal_and_transverse_speeds_km_per_s": [3.44, 1.94], "at_300_k_w_per_m_k": 0.61, "at_high_temperature_w_per_m_k": 0.64}, "thermodynamics": {"method": "Our harmonic sums over the same r²SCAN+rVV10 modes of our DFT code, at constant volume.", "known_error": "They weren't checked against measurements. They leave out anharmonicity, expansion, the glass transition and the configurational entropy.", "heat_capacity_j_per_g_k": {"100 K": 0.189, "150 K": 0.265, "200 K": 0.321, "250 K": 0.363, "300 K": 0.394, "400 K": 0.434, "500 K": 0.457, "600 K": 0.472}, "vibrational_entropy_at_300_k_j_per_k_and_mole_of_atoms": 23.2, "zero_point_energy_mev_per_atom": 63.9}, "vibrations": {"method": "Our sums over the same harmonic r²SCAN+rVV10 modes and Allen–Feldman diffusivities of our DFT code, with the cells pooled. A participation ratio is 1 where all atoms share a mode's energy equally.", "known_error": "They weren't checked against measurements. In four cells of various glasses, VASP's wavenumbers agreed within about 5 cm⁻¹ (root mean square). So small a cell describes the lowest band poorly, and overstates a localised mode's participation ratio.", "columns": ["per cent of the modes", "their mean diffusivity in mm²/s", "per cent of the conductivity at 300 K", "their mean participation ratio at Γ", "per cent of the infrared intensity at Γ, by the Born charges of every cell"], "by_wavenumber_per_cm": {"0 to 50": [4.5, 0.505, 11.0, 0.23, 0.4], "50 to 100": [10.7, 0.341, 17.5, 0.27, 2.1], "100 to 150": [9.6, 0.268, 12.1, 0.34, 3.7], "150 to 200": [9.4, 0.255, 11.0, 0.42, 5.2], "200 to 250": [9.1, 0.256, 10.3, 0.4, 6.6], "250 to 300": [8.2, 0.253, 8.7, 0.37, 8.9], "300 to 350": [7.1, 0.254, 7.1, 0.35, 6.9], "350 to 400": [6.2, 0.219, 5.1, 0.31, 6.1], "400 to 450": [5.5, 0.181, 3.5, 0.2, 5.6], "450 to 500": [4.5, 0.142, 2.0, 0.16, 6.1], "500 to 550": [3.2, 0.173, 1.6, 0.15, 9.0], "550 to 600": [3.5, 0.221, 2.0, 0.16, 11.4], "600 to 650": [4.5, 0.24, 2.6, 0.18, 9.5], "650 to 700": [3.3, 0.253, 1.8, 0.19, 7.5], "700 to 750": [2.9, 0.283, 1.6, 0.19, 4.2], "750 to 800": [3.2, 0.243, 1.3, 0.16, 3.3], "800 to 850": [2.1, 0.16, 0.5, 0.12, 1.8], "850 to 900": [1.9, 0.086, 0.2, 0.09, 1.4], "900 to 950": [0.6, 0.033, 0.0, 0.05, 0.4]}}, "dielectric_response": {"method": "Perturbation theory in r²SCAN+rVV10 by our DFT code, on a shifted 2×2×2 mesh, with the ions' part from the harmonic modes at Γ. One soft mode can dominate that part in a cell, so these are medians over every cell.", "known_error": "These weren't themselves checked against measurements. In 356 oxide cells both constants were a median 2% above those of a method in VASP, whose static constant erred by about 25% against measured oxides. That one was 1.6 to 1.8 times too high for five of nine films with much La or Zr, and only 0.4 to 0.6 of the four highest measured constants, those of Nb₂O₅, SrTa₂O₆, LaLuO₃ and a bismuth borate.", "electronic_dielectric_constant": 4.36, "static_dielectric_constant": 24.6, "mean_born_charges_e": {"Ba": 2.96, "Nb": 6.24, "O": -2.28, "Te": 4.18}}, "run_times": ["r²SCAN+rVV10 relaxation, perturbation theory with a field and Allen–Feldman sums in our DFT code, 6 runs (98 to 103 atoms): 675 to 974 s each on 16 vCPUs (AMD EPYC)."]}